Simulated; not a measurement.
{"formula": "CaMnB2O5", "space_group": "P2_1/c", "property": "electronic permittivity and Born charges", "method": {"name": "HSE06 perturbation theory, with the ions held, on the structure from r²SCAN+U (U = 1.7 eV on Mn), in its magnetic order", "program": "dft", "known_error": "In our tests of HSE06 on 15 magnetic insulators, beside four in which it gave no value or didn't finish, the electronic permittivity was typically 6% from the measured one, and no crystal's mean error was much over 10%, except in two compounds of Eu, whose values were 20 and 51% too high."}, "notes": ["The indices and the reflectance, at normal incidence, hold well below the gap and above the vibrations, and the polarisability is by Clausius and Mossotti's relation. A single permittivity is a mean over directions, and the single index and the reflectance follow from the mean electronic permittivity. The principal indices are listed lowest first, and the birefringence is their spread.", "Tensors have x along a and y in the plane of a and b, and a Born tensor is that of the atom at its site's listed position, with a row for each direction of the field. An element's sites are numbered in the structure's order.", "The structure's stability wasn't tested in HSE06.", "The remaining notes are on the crystal's structure and ground state.", "In our tests on oxides of divalent Mn or Ni, the gap in r²SCAN with a U was mostly too narrow, by up to 1.8 eV.", "r²SCAN+U can choose the wrong magnetic order, or give one to a crystal that really has none."], "structure": {"cell": {"a": 12.429, "b": 11.401, "c": 5.655, "beta": 102.37}, "sites": [["Ca", "4e", 0.0881, 0.1274, 0.1491], ["Ca", "4e", 0.4066, 0.6178, 0.3753], ["Mn", "4e", 0.2372, 0.6284, 0.7493], ["Mn", "4e", 0.2648, 0.129, 0.7538], ["B", "4e", 0.0104, 0.6193, 0.8506], ["B", "4e", 0.1715, 0.6234, 0.1995], ["B", "4e", 0.3296, 0.1145, 0.2907], ["B", "4e", 0.4918, 0.1254, 0.6285], ["O", "4e", 0.0565, 0.6264, 0.1024], ["O", "4e", 0.0658, 0.5752, 0.6889], ["O", "4e", 0.092, 0.1658, 0.724], ["O", "4e", 0.2138, 0.6952, 0.3879], ["O", "4e", 0.2391, 0.5522, 0.1032], ["O", "4e", 0.2677, 0.19, 0.3935], ["O", "4e", 0.2802, 0.0434, 0.1049], ["O", "4e", 0.408, 0.6774, 0.8095], ["O", "4e", 0.438, 0.0874, 0.7997], ["O", "4e", 0.4445, 0.1117, 0.3778]], "relaxed_in": "r²SCAN+U (U = 1.7 eV on Mn)", "starting_structure": "a calculated one from the Materials Project"}, "values": {"electronic_permittivity": 2.96, "refractive_index": 1.72, "principal_refractive_indices": [1.694, 1.723, 1.742], "birefringence": 0.048, "reflectance_below_the_gap": 0.07, "electronic_polarisability_Å3_per_formula_unit": 9.23, "electronic_permittivity_tensor": [[3.01, 0, 0.03], [0, 2.87, 0], [0.03, 0, 3.0]], "born_charges_e": [{"site": "Ca1", "mean": 2.42, "tensor": [[2.39, 0.01, 0.04], [0.05, 2.49, 0.02], [0.06, 0, 2.39]]}, {"site": "Ca2", "mean": 2.42, "tensor": [[2.4, 0.02, 0.06], [-0.04, 2.45, 0.03], [0.06, 0.06, 2.4]]}, {"site": "Mn1", "mean": 2.36, "tensor": [[2.43, 0.14, -0.09], [-0.05, 2.33, 0.02], [-0.12, -0.12, 2.32]]}, {"site": "Mn2", "mean": 2.39, "tensor": [[2.43, -0.12, -0.07], [-0.07, 2.41, 0.04], [-0.11, -0.04, 2.33]]}, {"site": "B1", "mean": 2.1, "tensor": [[2.52, -0.77, 0.27], [-0.72, 1.18, 0.16], [0.11, 0.15, 2.61]]}, {"site": "B2", "mean": 2.15, "tensor": [[2.53, -0.33, 0.37], [-0.33, 1.77, 1.01], [0.56, 0.97, 2.15]]}, {"site": "B3", "mean": 2.12, "tensor": [[2.53, -0.35, 0.39], [-0.38, 1.77, 1.0], [0.54, 1.04, 2.04]]}, {"site": "B4", "mean": 2.12, "tensor": [[2.52, 0.92, 0.17], [0.75, 1.22, 0.01], [0.06, 0.08, 2.63]]}, {"site": "O1", "mean": -1.71, "tensor": [[-2.08, 0.05, -0.63], [0.05, -0.9, -0.15], [-0.6, -0.14, -2.14]]}, {"site": "O2", "mean": -1.79, "tensor": [[-2.12, 0.27, 0.24], [0.29, -1.51, -0.28], [0.21, -0.24, -1.75]]}, {"site": "O3", "mean": -1.86, "tensor": [[-2.51, -0.38, -0.28], [-0.35, -1.52, -0.01], [-0.27, -0.04, -1.54]]}, {"site": "O4", "mean": -1.86, "tensor": [[-1.36, -0.09, -0.09], [-0.08, -1.96, -0.33], [-0.18, -0.36, -2.27]]}, {"site": "O5", "mean": -1.83, "tensor": [[-1.78, 0.35, 0.14], [0.47, -1.92, -0.12], [0.18, -0.1, -1.8]]}, {"site": "O6", "mean": -1.84, "tensor": [[-1.72, 0.37, 0.21], [0.35, -1.98, -0.13], [0.2, -0.14, -1.8]]}, {"site": "O7", "mean": -1.85, "tensor": [[-1.43, -0.08, -0.09], [-0.18, -1.95, -0.33], [-0.15, -0.32, -2.18]]}, {"site": "O8", "mean": -1.85, "tensor": [[-2.46, 0.41, -0.26], [0.41, -1.61, -0.02], [-0.25, 0.01, -1.48]]}, {"site": "O9", "mean": -1.81, "tensor": [[-2.2, -0.28, 0.25], [-0.27, -1.38, 0.23], [0.27, 0.25, -1.84]]}, {"site": "O10", "mean": -1.69, "tensor": [[-2.09, -0.09, -0.61], [-0.02, -0.91, -0.17], [-0.6, -0.27, -2.06]]}]}, "ground_state": {"method": "r²SCAN+U", "program": "dft", "energy_above_hull_meV_per_atom": 0, "magnetic_order": "antiferromagnetic"}, "run_times": {"this_property": ["HSE06 single point (72 atoms, 4 k-points, spin-polarised): 41 s on 16 vCPUs (AMD EPYC).", "HSE06 DFPT permittivity and Born charges with their ground state (72 atoms, 4 k-points, further k-points of its own for the field's response, spin-polarised): 30 min on 32 vCPUs (Intel Xeon).", "Together these used 16 vCPU-hours."]}}